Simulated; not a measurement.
{"formula": "FePt2Zn", "space_group": "Pmmm", "property": "relaxed structure and formation energy", "method": {"name": "r²SCAN", "program": "our DFT code", "known_error": "On magnetic metals in our tests, it missed measured formation enthalpies by 0.08 eV per atom and volumes by 2% on average. Its competing phases and elements may have used any of our builds. Put on one zero, their energies agreed within 0.13 meV per atom in nine of ten, but about one magnetic run in fifty ended in another state."}, "notes": ["A learned potential took the relaxation's first steps, and DFT finished it. No distortion of lower symmetry was looked for, except any that an order of spins or orbitals brings, so the crystal may be unstable against one.", "The values with spin–orbit coupling rest on a further run, with no atom moved and the spins started along c. All the others leave it out. In our tests on six compounds, our DFT code and VASP differed by 0.01 eV per atom on average in the coupling's effect on the formation energy.", "The hull is built from a list of measured and predicted phases of these elements, in the same method. Most of those were relaxed by a learned potential and then loosely by DFT, which in a few left the potential's cell as it was.", "In our tests the cohesive energies of 22 transition metals missed by 0.4 eV per atom on average, and a compound carries its elements' errors in proportion.", "The states at the Fermi level are averaged over about 0.1 eV.", "The formation energy is relative to ferromagnetic bcc Fe, fcc Pt and hcp Zn.", "r²SCAN puts the magnetic metals Cr, Fe and Co too low in energy beside many of their compounds, so one that has been made can seem unstable, most of all where that element is among its competing phases. In our tests, the formation energies of CoSb, Co₂P, Zr₂Co, HfCo₂, FeGe, FeSi and Cr₃Si lay about 0.1 to 0.2 eV per atom above measured ones, but those of Pt's alloys with Cr or Fe (CrPt₃, FePt, FePt₃ and Fe₃Pt) lay about as far below.", "r²SCAN can give a metal moments that are too large, or that the real one lacks, and can choose the wrong order."], "values": {"formation_energy_eV_per_atom": -0.474, "energy_above_hull_meV_per_atom": 12, "cohesive_energy_eV_per_atom": 4.85, "band_gap_eV": 0.0, "states_at_fermi_level_per_eV_per_atom": 0.38, "unenhanced_sommerfeld_coefficient_mJ_per_K2_per_mol_of_atoms": 0.9, "density_g_per_cm3": 15.07, "volume_Å3_per_atom": 14.08, "magnetic_order": "ferromagnetic", "kind_of_order_is_decided_in_this_method": true, "net_moment_μB_per_formula_unit": 3.81, "formation_energy_with_spin_orbit_eV_per_atom": -0.451, "band_gap_with_spin_orbit_eV": 0.0, "states_at_fermi_level_with_spin_orbit_per_eV_per_atom": 0.4, "dimensions_of_bonding": 3, "is_polar": false, "nearest_neighbours_Å": {"Fe–Pt": 2.67, "Pt–Zn": 2.68}, "neighbours": {"Fe": "8 Pt at 2.67 Å, 2 Fe at 2.79 Å and 2 Zn at 2.82 Å [cuboctahedron]", "Pt": "4 Fe at 2.67 Å, 4 Zn at 2.68 Å and 4 Pt (2 at 2.79, 1 at 2.80 and 1 at 2.84 Å) [cuboctahedron]", "Zn": "8 Pt at 2.68 Å, 2 Zn at 2.79 Å and 2 Fe at 2.82 Å [cuboctahedron]"}, "lowest_mixture_of_other_formulas": [{"formula": "FePt", "space_group": "P4/mmm", "share_of_atoms": 0.5, "formation_energy_eV_per_atom": -0.341, "structure_is_from": "the Materials Project"}, {"formula": "PtZn", "space_group": "P4/mmm", "share_of_atoms": 0.5, "formation_energy_eV_per_atom": -0.632, "structure_is_from": "the Materials Project"}], "energy_above_that_mixture_meV_per_atom": 12}, "structure": {"cell": {"a": 2.786, "b": 3.58, "c": 5.647}, "sites": [["Fe", "1a", 0, 0, 0], ["Pt", "2t", 0.5, 0.5, 0.2483], ["Zn", "1c", 0, 0, 0.5]], "relaxed_in": "r²SCAN", "before_relaxation": {"source": "a calculated one from the Alexandria database", "space_group": "Pmmm", "cell": {"a": 2.802, "b": 3.646, "c": 5.642}, "sites": [["Fe", "1a", 0, 0, 0], ["Pt", "2t", 0.5, 0.5, 0.2466], ["Zn", "1c", 0, 0, 0.5]]}}, "notes_on_the_results": {"notes": ["Another structure of this formula, one from Alexandria in space group P4/mmm, lies 10 meV per atom below the crystal. That structure has a formation energy of −0.485 eV per atom and 14.0 Å³ per atom, and is listed with 4 atoms in its primitive cell. On its own mesh of k-points, that structure's gap is zero in r²SCAN."]}, "run_times": {"relaxation_and_ground_state": ["The learned potential PET-OMat, first guess at the structure, which DFT may not use (4 atoms): 8 s on 4 vCPUs (Intel Xeon).", "Our DFT code, r²SCAN single point, 16 runs: from 7 s (4 atoms, 144 k-points, spin-polarised) to 41 s (8 atoms, 300 k-points, spin-polarised, light settings) on 4 vCPUs, summing to 3.7 min.", "Our DFT code, r²SCAN single point, 6 runs (spin-polarised): from 11 s (16 atoms, 140 k-points, light settings) to 57 s (16 atoms, 884 k-points) on 16 vCPUs (AMD EPYC), summing to 2.1 min.", "Our DFT code, r²SCAN relaxation, 5 runs (spin-polarised): from 11 s (4 atoms, 700 k-points, 5 steps) to 66 s (16 atoms, 884 k-points, 4 steps) on 16 vCPUs (AMD EPYC), summing to 2.3 min.", "Our DFT code, r²SCAN single point with band energies (4 atoms, 3,536 k-points, bands at 597 k-points, spin-polarised): 17 s on 16 vCPUs (AMD EPYC).", "Our DFT code, r²SCAN single point with density of states (4 atoms, 2,592 k-points, spin-polarised): 16 s on 16 vCPUs (AMD EPYC).", "Our DFT code, r²SCAN+SOC single point with density of states (4 atoms, 2,592 k-points): 44 s on 16 vCPUs (AMD EPYC).", "Together these used 1.8 vCPU-hours."]}}